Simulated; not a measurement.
{"reaction": "ZnMe(NHtBu) → ZnMe + NHtBu", "what": "Loss of NHtBu from (tert-butylamido)(methyl)zinc as a radical, in the gas", "ligands": {"Me": "methyl", "NHtBu": "tert-butylamido"}, "about": "Each species is calculated as one uncharged molecule in vacuum, in its lowest form found, whatever its form in a real solid, liquid or vapour. Molecules are chosen to fill series, and some have never been made.", "series": ["Loss of NHtBu from MMe(NHtBu) as a radical, in the gas", "Loss of X from ZnMeX as a radical, in the gas", "Loss of NHtBu from Zn(NHtBu)Z as a radical, in the gas"], "method": {"program": "The DFT code, in Gaussian basis sets, with all electrons and scalar relativity (X2C).", "structures": "Shapes, conformers and spins were searched with the learned potential OrbMol-v2. The lowest few of each spin were then relaxed in PBE0-D3(BJ), which also gave the harmonic vibrations. That used x2c-TZVPPall on C and H, and the energies' basis on other atoms.", "energies": "Single points on those structures, each with a search for lower electronic states, in x2c-TZVPPall (quadruple zeta from K on) with added diffuse functions, and with no counterpoise correction. Open shells are unrestricted, and so is a singlet where that lowers it. Each species has the spin that is lowest in ωB97M-V, which is the main method. ωB97M(2) is a double hybrid.", "CCSD(T)": "On restricted Hartree–Fock orbitals, in x2c-TZVPPall, plus MP2's change on going to x2c-QZVPPall with added diffuse functions. Hf to Hg instead have cc-pwCVTZ-PP and cc-pwCVQZ-PP, with core potentials. The valence is correlated, with any shells just under it, and the rest is frozen. It isn't extrapolated to a complete basis.", "thermal_terms": "An ideal gas at 1 bar, of rigid rotors with PBE0-D3(BJ)'s unscaled harmonic vibrations. The entropy of modes under about 100 cm⁻¹ is damped by Grimme's formula. Only one conformer counts, so entropies and free energies of floppy molecules are rough. All the methods share these terms, and the spin–orbit shift.", "charges_and_bond_orders": "Intrinsic charges and spin populations come from the DFT code's own form of intrinsic atomic orbitals, and bond orders are Wiberg–Mayer indices in similar orbitals.", "spin_orbit_coupling": "Only degenerate radicals' first-order lowering is counted, from their PBE0 orbitals, or for a free atom from the DFT code's built-in PBE atom."}, "check_against_measurements": "This reaction counts as unchecked, as the check had too few cases like it. On 36 measured main-group bond enthalpies (nearly all to H, halogens or alkyls, and none of them to Ga or In), ωB97M-V is off by a mean of 10 kJ/mol (3.1%), and passes the marks that were set beforehand.", "check_of_the_search": "Of 139 random reactions that were searched again, with 2.5 times the effort and other random starts, 0 of 263 species and 2 of 32 saddles came out over 4 kJ/mol lower. The largest fall in a barrier was 41 kJ/mol (13%). The reaction enthalpies moved by a mean of 0.1 kJ/mol (0.04%). That leaves out 1 whose repeat hadn't ended.", "products_less_reactants": {"enthalpy_at_298_K_kJ_per_mol": {"ωB97M-V": 327.9, "PBE0-D3(BJ)": 311.8, "r²SCAN-D4": 308.8, "ωB97M(2)": 338.9, "CCSD(T)": 347.6}, "agreement": "The 5 values agree on its sign. They span 39 kJ/mol, or 12% of ωB97M-V's.", "its_parts_kJ_per_mol": {"ωB97M-V electronic energy": 339.3, "spin–orbit shift": 0.0, "PBE0-D3(BJ) zero-point energy": -11.8, "heating to 298 K": 0.5}, "PBE0-D3(BJ)_entropy_at_298_K_J_per_mol_K": 158, "ωB97M-V_Gibbs_energy_at_1_bar_kJ_per_mol": {"298 K": 281, "500 K": 246, "700 K": 211}, "D3(BJ)_dispersion's_part_of_PBE0's_value_kJ_per_mol": 9.0}, "the_broken_bond_in_PBE0-D3(BJ)": {"ligand": "NHtBu", "distances_Å": {"Zn–N": 1.804}, "bond_order": 0.5, "relaxed_force_constant_N_per_m": 344, "ligand's_intrinsic_charge_e": -0.71, "ligand's_Bader_charge_e": -0.56, "electronic_energy_to_part_the_unrelaxed_fragments_kJ_per_mol": 332, "their_relaxation_afterwards_kJ_per_mol": {"the rest": -5, "the ligand": -5}}, "ceilings_on_the_rate": {"method": "A rough ceiling, as no path was searched: the equilibrium constant, times the rate at which the two products would rejoin if every collision of hard spheres 5 Å across did so, and at most kT/h. A barrier to rejoining, a change of spin or the need to line up makes the real rate lower, perhaps by powers of ten. It's the forward rate alone, in the high-pressure limit, so a small molecule at a reactor's pressure can be far slower, and a surface far faster. The rates aren't checked against measurements, and an error of 10 kJ/mol changes one 8-fold at 300 °C. The methods share their entropies, whose error can be tenfold too, and isn't in the spread.", "200 °C": {"log10_of_the_rate_per_s": {"ωB97M-V": -17.9, "PBE0-D3(BJ)": -16.1, "r²SCAN-D4": -15.8, "ωB97M(2)": -19.1, "CCSD(T)": -20.0}, "spread_across_methods_in_powers_of_ten": 4.3, "in_ωB97M-V": {"set_by": "the products' parting", "ΔH_kJ_per_mol": 327, "log10_of_the_prefactor_of_exp(−ΔH/RT)_per_s": 18.2}}, "300 °C": {"log10_of_the_rate_per_s": {"ωB97M-V": -11.5, "PBE0-D3(BJ)": -10.0, "r²SCAN-D4": -9.8, "ωB97M(2)": -12.5, "CCSD(T)": -13.3}, "spread_across_methods_in_powers_of_ten": 3.5, "in_ωB97M-V": {"set_by": "the products' parting", "ΔH_kJ_per_mol": 325, "log10_of_the_prefactor_of_exp(−ΔH/RT)_per_s": 18.2}}, "400 °C": {"log10_of_the_rate_per_s": {"ωB97M-V": -7.0, "PBE0-D3(BJ)": -5.8, "r²SCAN-D4": -5.6, "ωB97M(2)": -7.9, "CCSD(T)": -8.6}, "spread_across_methods_in_powers_of_ten": 3.0, "in_ωB97M-V": {"set_by": "the products' parting", "ΔH_kJ_per_mol": 324, "log10_of_the_prefactor_of_exp(−ΔH/RT)_per_s": 18.1}}}, "species": [{"species": "ZnMe(NHtBu)", "name": "(tert-butylamido)(methyl)zinc", "formula": "C5H13NZn", "spin": "singlet", "starts_relaxed": {"by the learned potential": 32, "by DFT, until clearly higher": 1}, "in_PBE0-D3(BJ)": {"bonds_to_the_centre": [{"ligand": "Me", "count": 1, "distances_Å": {"Zn–C": 1.911}, "bond_order": 0.63, "relaxed_force_constant_N_per_m": 242, "ligand's_intrinsic_charge_e": -0.55}, {"ligand": "NHtBu", "count": 1, "distances_Å": {"Zn–N": 1.804}, "bond_order": 0.5, "relaxed_force_constant_N_per_m": 344, "ligand's_intrinsic_charge_e": -0.71}], "angles_degrees": {"C–Zn–N": [179]}, "centre's_charge_e": {"intrinsic": 1.25, "Bader": 0.93}, "dipole_moment_D": 0.1, "highest_filled_level_eV": -5.96, "orbital_gap_eV": 5.57, "zero_point_energy_kJ_per_mol": 453.4, "entropy_at_298_K_J_per_mol_K": 427, "strongest_harmonic_infrared_bands_[cm⁻¹,km/mol]": [[711, 56], [1264, 122], [3028, 67], [3112, 45], [3124, 121]], "atoms_Å": "Zn 0.000 0.000 0.000; C -1.638 0.767 -0.617; H -2.229 1.149 0.217; H -2.244 0.035 -1.156; H -1.438 1.601 -1.294; C 3.477 -1.861 -0.365; C 2.874 -0.525 0.074; C 2.784 0.403 -1.129; C 3.778 0.110 1.133; N 1.538 -0.725 0.603; H 4.489 -1.737 -0.760; H 2.854 -2.321 -1.134; H 3.529 -2.550 0.482; H 3.768 0.585 -1.566; H 2.150 -0.034 -1.907; H 2.366 1.372 -0.838; H 3.371 1.074 1.446; H 4.794 0.263 0.759; H 3.837 -0.532 2.015; H 1.537 -1.337 1.405"}}, {"species": "ZnMe", "name": "methylzinc", "formula": "CH3Zn", "spin": "doublet", "⟨S²⟩_in_ωB97M-V": 0.756, "starts_relaxed": {"by the learned potential": 16, "by DFT, until clearly higher": 3}, "in_PBE0-D3(BJ)": {"bonds_to_the_centre": [{"ligand": "Me", "count": 1, "distances_Å": {"Zn–C": 2.005}, "bond_order": 0.64, "relaxed_force_constant_N_per_m": 138, "ligand's_intrinsic_charge_e": -0.57}], "centre's_charge_e": {"intrinsic": 0.57, "Bader": 0.32}, "centre's_intrinsic_spin_population": 0.57, "dipole_moment_D": 0.25, "highest_filled_level_eV": -5.12, "orbital_gap_eV": 2.98, "zero_point_energy_kJ_per_mol": 89.6, "entropy_at_298_K_J_per_mol_K": 254, "strongest_harmonic_infrared_bands_[cm⁻¹,km/mol]": [[452, 9], [1099, 5], [1432, 8], [3048, 14], [3156, 14]], "atoms_Å": "Zn 0.000 0.000 0.000; C -0.576 1.167 -1.526; H -1.552 1.592 -1.293; H -0.636 0.559 -2.429; H 0.159 1.962 -1.656"}}, {"species": "NHtBu", "name": "tert-butylaminyl radical", "formula": "C4H10N", "smiles": "CC(C)(C)[NH]", "spin": "doublet", "⟨S²⟩_in_ωB97M-V": 0.754}], "run_times": ["search over shapes, conformers and spins, with the learned potential OrbMol-v2, 3 runs (5 to 20 atoms): 18 to 110 s each on 4 vCPUs (AMD EPYC).", "PBE0-D3(BJ) relaxations and vibrations, in the DFT code (20 atoms): 160 s on 8 vCPUs (AMD EPYC).", "single points in four functionals, with PBE0's charges and bond orders, in the DFT code (20 atoms): 137 s on 8 vCPUs (AMD EPYC).", "PBE0-D3(BJ) relaxations and vibrations, in the DFT code, 2 runs (5 to 15 atoms): 45 to 48 s each on 4 vCPUs (AMD EPYC).", "single points in four functionals, with PBE0's charges and bond orders, in the DFT code, 2 runs (5 to 15 atoms): 32 to 65 s each on 4 vCPUs (AMD EPYC).", "CCSD(T) in a triple-zeta basis, and MP2 in a quadruple-zeta one, in the DFT code, 2 runs (15 to 20 atoms): 133 to 597 s each on 16 vCPUs (AMD EPYC).", "CCSD(T) in a triple-zeta basis, and MP2 in a quadruple-zeta one, in the DFT code (5 atoms): 20 s on 4 vCPUs (AMD EPYC).", "PBE0-D3(BJ) single points of the two unrelaxed fragments, in the DFT code (15 atoms): 8 s on 4 vCPUs (AMD EPYC)."]}